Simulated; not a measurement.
{"formula": "Sr2Zr7O16", "space_group": "R-3", "property": "point defect", "of": {"defect": "Cr on Zr's site", "site": ["Zr", "3a", 0, 0, 0]}, "method": {"name": "r²SCAN supercell at one k-point, searched from several starting structures in PBEsol, corrected for its size, and set against HSE06's band edges", "program": "VASP 6.6.1, with our DFT code for the band edges and the permittivity, and pydefect 0.10.1 for the correction", "known_error": "Twenty-nine levels of Ti to Cu, nearly all in tetrahedral semiconductors, were 0.2 eV from measured ones on average, but both in gaps of over 3.5 eV were 0.8 too high; formation energies were 0.5 eV off for Schottky and Frenkel pairs, nearly all in halides, and a like calculation of neutral oxygen vacancies was 0.8 eV off."}, "notes": ["Only the nearest neighbours are listed, so longer bonds may be left out.", "The remaining notes are on the crystal's structure and ground state.", "The gap in r²SCAN is typically 20 to 30% too narrow, by our tests."], "caution": "Some of these results are doubtful; see the notes after them.", "values": {"stable_charges": null, "transition_levels": null, "formation_energy_with_fermi_level_at_valence_band_top_eV": null, "formation_energy_with_fermi_level_in_mid_gap_eV": null}, "structure": {"cell": {"a": 6.417, "c": 26.833}, "sites": [["Sr", "6c", 0, 0, 0.3335], ["Zr", "3a", 0, 0, 0], ["Zr", "18f", 0.0015, 0.3715, 0.885], ["O", "6c", 0, 0, 0.2367], ["O", "6c", 0, 0, 0.4283], ["O", "18f", 0.0057, 0.2802, 0.9577], ["O", "18f", 0.0135, 0.2898, 0.1367]], "relaxed_in": "r²SCAN", "starting_structure": "a calculated one from the Materials Project"}, "ground_state": {"method": "r²SCAN", "program": "our DFT code", "energy_above_hull_meV_per_atom": 0, "magnetic_order": "none"}, "notes_on_the_results": {"notes": ["Charges from +3 to −4 were calculated, in a supercell of 75 atoms whose images lie 9.7 Å apart. There, at one mean-value k-point, away from Γ, VASP relaxed 50 defect structures with PBEsol, and then, with r²SCAN, the best at each charge that the defect held. A relaxation stops, often at its first step in the second functional, once it is predicted to gain under 4 meV more in the first or 8 meV in the second, and that gain is counted. One that runs out of steps may have up to 50 meV left. The size correction (after Kumagai and Oba) uses a static permittivity of 20 to 22 by axis. Of two sites it is on the one that is lowest at a charge of +2, by 0.58 eV in PBEsol. Its other charges were started only there, and on another site its levels may differ.", "The band edges are HSE06's, by our DFT code, 5.7 eV apart. Aligned by the mean electrostatic potential, HSE06's valence-band top lies 0.72 eV below r²SCAN's, and its conduction-band bottom 0.38 eV above r²SCAN's, whose gap is 4.57 eV with the supercell's settings. Unless it is said below, a deep level stays put while those edges move, so its depth changes by that edge's shift.", "The defect's levels aren't settled, since at a charge of 0 a run didn't finish or didn't settle.", "The study goes on without counting those runs of the defect, so none of the numbers below is settled. As the Fermi level rises through the gap, the defect's charge goes from +3 to +2, then +1, then 0, then −1, then −3, then −4. (+3/+2) lies 0.59 eV above the valence-band top and 5.07 eV below the conduction-band bottom. (+2/+1) lies 1.31 eV above the valence-band top and 4.36 eV below the conduction-band bottom. (+1/0) lies 1.67 eV above the valence-band top and 4.00 eV below the conduction-band bottom. (0/−1) lies 2.23 eV above the valence-band top and 3.44 eV below the conduction-band bottom. (−1/−3) lies 4.98 eV above the valence-band top and 0.69 eV below the conduction-band bottom. It takes more than one electron at once (negative U), and there the charge −2 lies 0.17 eV higher. (−3/−4) lies 5.32 eV above the valence-band top and 0.35 eV below the conduction-band bottom.", "At a charge of +2, it has 6 O at 1.73 to 2.30 Å, where Zr had 6 O at 2.11 Å. At a charge of +1, with one unpaired electron and 78% of the atoms' spin on one Cr, it has 6 O at 1.79 to 2.04 Å, where Zr had 6 O at 2.11 Å. At a charge of +3, with one unpaired electron and 73% of the atoms' spin on one O, it has 6 O at 1.70 to 2.24 Å, where Zr had 6 O at 2.11 Å, and lies 0.3 Å off the site. At a charge of 0, with two unpaired electrons and 91% of the atoms' spin on one Cr, it has 6 O at 1.94 to 2.02 Å, where Zr had 6 O at 2.11 Å. At a charge of −1, with three unpaired electrons and 97% of the atoms' spin on one Cr, it has 6 O at 2.05 Å, where Zr had 6 O at 2.11 Å.", "Formation energy, not settled: 0.92 eV with the Fermi level in mid-gap (−2.05 eV at the valence-band top and −3.65 eV at the conduction-band bottom), under the conditions of growth that favour the defect most, with chemical potentials, counted from the elements at 0 K, of −3.66 eV for Cr and −7.99 eV for Zr, in equilibrium with solid ZrO₂ from the Materials Project, solid Cr₂O₃ from the Materials Project and solid SrCrO₄ from the Materials Project. Where the energy is below zero, the defect would form until it had moved the Fermi level.", "At a charge of 0 the defect can capture an electron from the conduction-band bottom, which frees 3.44 eV. Its luminescence isn't settled, since its levels aren't, so these numbers are only for information. The atoms then move, by 1.2 amu^½ Å in mass-weighted distance, and give 0.89 eV to phonons, so the emission peaks at 2.55 eV. Of that relaxation, 0.34 eV is the correction for the cell's size, mostly for the ions' polarisation beyond it. The motion and its forces are only those within the cell. By the forces that set off that motion, the phonons' mean energy is 78 meV, and so the Huang–Rhys factor is 11. That makes the band 0.62 eV wide at half its height in the cold, and 0.65 eV at 300 K. The two states' parabolas cross 1.8 eV up, which is the classical barrier to capture without light. Any error in HSE06's gap passes into these energies.", "At a charge of 0, −2 and −4 at least one starting structure didn't settle, or rearranged the whole cell, and is left out. Where Cr has a partly filled d or f shell, its levels are less sure, since r²SCAN misplaces such a shell."]}, "run_times": {"this_property": ["Our DFT code, r²SCAN single point (25 atoms, 32 k-points): 5 s on 4 vCPUs (AMD EPYC 9R45).", "Our DFT code, HSE06 single point with band energies (25 atoms, 25 k-points, bands at 3 k-points): 96 s on 16 vCPUs (AMD EPYC).", "Our DFT code, r²SCAN single point with band energies (25 atoms, 81 k-points, bands at 4 k-points): 15 s on 4 vCPUs (Intel Xeon 6975P-C).", "Our DFT code, r²SCAN DFPT Γ-point phonons, permittivity and Born charges with their ground state (25 atoms, 32 k-points, further k-points of its own for the field's response): 51 s on 16 vCPUs (AMD EPYC).", "pydefect, finite-size charge corrections, 46 runs: 2 to 4 s each on 4 vCPUs, summing to 1.7 min.", "Its runs, timed or not, include those on the perfect crystal, and any on an element, but not those behind its hull of competing phases."]}}